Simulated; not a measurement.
{"series": "V on Nb's site in different crystals", "what_changes": "the host, in order of its band gap", "about": "These values are gathered from the members' own records, and the series may have further members that aren't given here. A pair of members is compared in the methods that have both. The methods disagree on it if two put it in opposite orders, each by more than any stated margin, and it's otherwise too close to tell if one is within that margin. Signs are counted likewise. A percentage is null where the mean size is within the margin. Agreement between methods doesn't show that they're right.", "quantities": [{"quantity": "the donor level, at which it stops being positive, in eV below the conduction-band bottom", "methods_and_checks": ["Each member is one guest atom in a supercell at one k-point, corrected for the cell's size, and usually by a larger cell in r²SCAN, which in narrow gaps has four. With VASP its structures were searched for in PBEsol and relaxed in r²SCAN, with rVV10 where that is named. The hybrids HSE06 and DD-RSH-CAM, in our DFT code, start mainly from those and from each other's, and r²SCAN's levels are set against HSE06's band edges, so the three aren't independent. Spin–orbit coupling is left out. Where an element has several sites, members may be on different ones. A value that isn't settled is left out, and the members' own records have further doubts. On 104 measured levels r²SCAN was 14% of the gap off on average, which passed our mark. It missed on 3d metals on a site and in Ge. On 105 measured levels HSE06 was 13% of the gap off on average, which passed our mark. It missed on 3d metals on a site, on interstitials and in Ge. On 98 measured levels DD-RSH-CAM was 16% of the gap off on average, which passed our mark. It missed on 3d metals on a site, on interstitials, in Ge, on single acceptors, on interstitial hydrogen and on 3d metals. The tests of the method as it's run here weren't blind: the calculation, and our rules for which values count, were refined after results on those cases had been seen, though nothing was fitted to them. In earlier blind tests against measurement, all three passed our mark on hydrogen and missed it on single donors, and r²SCAN passed it on 3d metals and missed it on single acceptors. A level in the gap is never negative, so the tally of signs says nothing here."], "members": [{"member": "Nb2O5 (C2/c)", "note": "It is (+2/0) in HSE06. None is counted, though there may be one, in r²SCAN. It isn't settled in DD-RSH-CAM.", "HSE06": 2.87}, {"member": "LiNbO3 (R3c)", "note": "It is (+2/0) in each method. HSE06 isn't given the part of the larger supercell's change that it has already gained.", "r²SCAN": 3.8, "HSE06": 3.7, "DD-RSH-CAM": 3.97}]}, {"quantity": "the acceptor level, at which it turns negative, in eV above the valence-band top", "methods_and_checks": ["Each member is one guest atom in a supercell at one k-point, corrected for the cell's size, and usually by a larger cell in r²SCAN, which in narrow gaps has four. With VASP its structures were searched for in PBEsol and relaxed in r²SCAN, with rVV10 where that is named. The hybrids HSE06 and DD-RSH-CAM, in our DFT code, start mainly from those and from each other's, and r²SCAN's levels are set against HSE06's band edges, so the three aren't independent. Spin–orbit coupling is left out. Where an element has several sites, members may be on different ones. A value that isn't settled is left out, and the members' own records have further doubts. On 104 measured levels r²SCAN was 14% of the gap off on average, which passed our mark. It missed on 3d metals on a site and in Ge. On 105 measured levels HSE06 was 13% of the gap off on average, which passed our mark. It missed on 3d metals on a site, on interstitials and in Ge. On 98 measured levels DD-RSH-CAM was 16% of the gap off on average, which passed our mark. It missed on 3d metals on a site, on interstitials, in Ge, on single acceptors, on interstitial hydrogen and on 3d metals. The tests of the method as it's run here weren't blind: the calculation, and our rules for which values count, were refined after results on those cases had been seen, though nothing was fitted to them. In earlier blind tests against measurement, all three passed our mark on hydrogen and missed it on single donors, and r²SCAN passed it on 3d metals and missed it on single acceptors. A level in the gap is never negative, so the tally of signs says nothing here."], "members": [{"member": "Nb2O5 (C2/c)", "note": "It isn't settled in DD-RSH-CAM.", "r²SCAN": 2.91, "HSE06": 2.38}, {"member": "LiNbO3 (R3c)", "note": "HSE06 isn't given the part of the larger supercell's change that it has already gained.", "r²SCAN": 3.54, "HSE06": 3.18, "DD-RSH-CAM": 3.22}], "agreement": {"margin": 0.05, "all methods": {"on_each_member's_sign": {"agree": 2, "disagree": 0}, "on_each_pair's_order": {"agree": 1, "disagree": 0}}, "HSE06 against r²SCAN": {"on_each_member's_sign": {"agree": 2, "disagree": 0}, "on_each_pair's_order": {"agree": 1, "disagree": 0}, "mean_difference": -0.445, "mean_absolute_difference_as_percent_of_the_mean_size": 13.8, "mean_absolute_difference_in_changes_between_members_as_percent_of_their_mean_size": 27.0}}}, {"quantity": "formation energy from the elements at 0 K, with the Fermi level in mid-gap, in eV", "methods_and_checks": ["The guest comes from its element at 0 K, and any atom that it replaces returns to its own, so no compound limits their chemical potentials. The Fermi level is in the middle of HSE06's gap, and each method has its own lowest charge there. The elements have r²SCAN's structures and magnetic orders in each method, but for weak moments and moves worth under 0.05 eV, and any change that r²SCAN found in a larger supercell is added in each. Unless it's noted otherwise, the r²SCAN and rev-vdW-DF2 values are VASP's, shifted by our DFT code's difference from it on single points in r²SCAN. The HSE06 value comes from the same code and supercells as its levels, with no dispersion forces. The rev-vdW-DF2 value comes from single points in VASP on r²SCAN's structures and spins, at each charge within 0.5 eV of the lowest in r²SCAN. HSE06's and rev-vdW-DF2's formation energies haven't been checked against measurements."], "members": [{"member": "Nb2O5 (C2/c)", "note": "HSE06's value rests on elemental Nb and V, and a hybrid is poorly suited to a metal with partly filled d bands. The shift of VASP's values is 0.51 eV upwards.", "r²SCAN": 1.81, "HSE06": 1.92, "rev-vdW-DF2": 1.68}, {"member": "LiNbO3 (R3c)", "note": "HSE06's value rests on elemental Nb and V, and a hybrid is poorly suited to a metal with partly filled d bands. The shift of VASP's values is 0.47 eV upwards. HSE06 isn't given the part of the larger supercell's change that it has already gained.", "r²SCAN": 1.68, "HSE06": 1.75, "rev-vdW-DF2": 1.57}], "agreement": {"margin": 0.1, "all methods": {"on_each_member's_sign": {"agree": 2, "disagree": 0}, "on_each_pair's_order": {"agree": 1, "disagree": 0}}, "HSE06 against r²SCAN": {"on_each_member's_sign": {"agree": 2, "disagree": 0}, "on_each_pair's_order": {"agree": 1, "disagree": 0}, "mean_difference": 0.09, "mean_absolute_difference_as_percent_of_the_mean_size": 5.2, "mean_absolute_difference_in_changes_between_members_as_percent_of_their_mean_size": 30.8}, "rev-vdW-DF2 against r²SCAN": {"on_each_member's_sign": {"agree": 2, "disagree": 0}, "on_each_pair's_order": {"agree": 1, "disagree": 0}, "mean_difference": -0.12, "mean_absolute_difference_as_percent_of_the_mean_size": 6.9, "mean_absolute_difference_in_changes_between_members_as_percent_of_their_mean_size": 15.4}}}]}